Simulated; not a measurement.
{"formula": "NaLiPuBr6", "space_group": "P-31c", "property": "refractive index and optical absorption", "method": {"name": "r²SCAN+rVV10 by independent particles, moved to HSE06's gap, without excitons, local fields, phonons or spin–orbit coupling", "program": "dft", "known_error": "We have no test on magnets, and in our tests on 54 other crystals with direct gaps over 1.2 eV, it missed the refractive index measured below the gap by 3% on average."}, "notes": ["Spin–orbit coupling, which is left out, splits a partly filled f shell, and may change the gap and this spectrum markedly.", "The onsets share the error of HSE06's gap. We have no test on such magnets, and in our tests on four magnetic dioxides of actinides HSE06 missed the measured gap by 0.3 eV on average.", "The remaining notes are on the crystal's structure and ground state.", "A partly filled 5f shell has several states in r²SCAN, and a calculation can end in one that is up to 0.1 eV per atom above the lowest, with another gap and another ranking of the magnetic orders.", "r²SCAN puts the filled 5f levels of plutonium too high and the empty ones too low, so the real gap may be much wider than r²SCAN's, as it was by 1.5 to 2 eV in our tests of three dioxides.", "r²SCAN+rVV10 can choose the wrong magnetic order, or give one to a crystal that really has none."], "caution": "Some of these results are doubtful; see the notes after them.", "structure": {"cell": {"a": 6.875, "c": 13.073}, "sites": [["Na", "2b", 0, 0, 0], ["Li", "2c", "1/3", "2/3", 0.25], ["Pu", "2d", "2/3", "1/3", 0.25], ["Br", "12i", -0.0025, 0.3511, 0.6273]], "relaxed_in": "r²SCAN+rVV10", "starting_structure": "a calculated one from the Alexandria database"}, "values": {"refractive_index_at_long_wavelengths": 1.94, "electronic_permittivity": 3.77, "refractive_index_at_589_nm": 2.17, "refractive_index_at_589_nm_by_polarisation": {"across c": 2.11, "along c": 2.29}, "birefringence_at_long_wavelengths": 0.025, "birefringence_at_589_nm": 0.179, "abbe_number": null, "onset_of_direct_absorption_at_1_per_μm_eV": 2.12, "onset_above_band_gap_eV": 0.14, "onset_of_direct_absorption_at_10_per_μm_eV": 2.93, "direct_absorption_at_589_nm_per_μm": 0.41, "efficiency_of_an_ideal_solar_cell_0.5_μm_thick_by_direct_absorption_percent": 18.4}, "ground_state": {"method": "r²SCAN+rVV10", "program": "dft", "energy_above_hull_meV_per_atom": 4, "magnetic_order": "ferromagnetic", "kind_of_order_is_decided_in_this_method": false}, "notes_on_the_results": {"notes": ["Every transition is moved up by 1.09 eV, which makes the least direct gap 1.98 eV, as in HSE06. That is also its band gap.", "The transition across r²SCAN+rVV10's least direct gap, at Γ, is forbidden or nearly so: its Kane energy 2|p|²/m is under 0.01 eV. No transition at that point up to 3.0 eV higher has a mean Kane energy of 1 eV.", "The polarisations' onsets lie close together: their spread, from where one reaches 1 per μm to where all do, is 0.04 eV.", "Up to 9 eV, the mean ε₂, smoothed by 0.1 eV, has 5 peaks, of which the lowest in energy and the most prominent are 1.6 at 3.0 eV, 1.9 at 5.0 eV, 3.0 at 6.1 eV and 3.0 at 7.5 eV.", "Light of 589 nm lies above the direct gap, so the index there is the real part of a complex one, which we haven't tested and which can change fast with the wavelength. The mean index rises by 0.0715 from 656 to 486 nm, for an Abbe number of 16.5, which doesn't count, since the crystal absorbs at or near those wavelengths.", "Sunlight (AM1.5G) offers 15.1 mA/cm² above the band gap of 1.98 eV, of which a film 500 nm thick on a mirror, with no reflection at its front, absorbs 11.9. With only the radiative loss of a perfect absorber with that gap, a film's efficiency would be 18.4%. That is as uncertain as the absorption near the edge.", "The shift exceeds the gap that it corrects, so the strength of the absorption near the edge is uncertain. Where that absorption is strong, the index is uncertain too, even at long wavelengths. In a magnet one shift for all transitions is crude, and those within an ion's own shell, which colour many such crystals, are missing. With Pu, spin–orbit coupling could lower the edge by anything from almost nothing to about 1.2 eV, and no value from this spectrum is corrected for that. If p, d or f levels of Pu form a band edge, spin–orbit coupling mixes them, which can brighten a weak or forbidden transition, though not one that parity forbids. r²SCAN+rVV10 misplaces the f levels of Pu, so the transitions from or to them are unreliable.", "The remaining notes are on the crystal's structure and ground state.", "The ground state's moments on plutonium are the spins alone, without the orbital moments that spin–orbit coupling brings. The real moments on plutonium, and their order, may be quite different, or they may vanish.", "The magnetic order is undecided, since the lowest states are too close to rank with confidence.", "The gap depends on the order: in r²SCAN+rVV10 and on the same k-points, another state, with opposed spins and no net moment, has a gap that is 0.11 eV wider."]}, "run_times": {"this_property": ["HSE06 single point with band energies (18 atoms, 18 k-points, bands at 2 k-points, spin-polarised): 3.9 min on 16 vCPUs (AMD EPYC).", "HSE06 single point with band energies (18 atoms, 18 k-points, bands at 2 k-points, spin-polarised): 8.4 min on 32 vCPUs (Intel Xeon).", "PBEsol+U single point, 2 runs (18 atoms, 12 k-points, spin-polarised): 61 s to 1.9 min each on 4 vCPUs (Intel Xeon).", "PBEsol+U search for the lowest filling of the orbitals (18 atoms, 12 k-points, spin-polarised, light settings): 11 min on 4 vCPUs (Intel Xeon).", "r²SCAN+rVV10 single point with independent-particle optics, 2 runs (18 atoms, 96 k-points, spin-polarised): 82 s (1 k-point for the optics, 53 empty bands) and 9.7 min (118 empty bands, k·p interpolation between the k-points) on 16 vCPUs (Intel Xeon).", "Together these used 9.4 vCPU-hours."]}}